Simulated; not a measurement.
{"formula": "Co5RuAl6", "space_group": "Cmmm", "property": "plasma frequency and Fermi velocity", "method": {"name": "r²SCAN", "program": "The DFT code and BoltzTraP2 26.3.1", "known_error": "In our tests on 28 metals, its plasma frequencies missed the measured ones by 13% in the median and were mostly too high, most of all in the magnets Fe and FeSn, at 1.7 and 2.6 times the measured."}, "notes": ["BoltzTraP2 interpolated the bands from 662 irreducible k-points. The sums over the Fermi surface are at 300 K, without spin–orbit coupling. The plasma frequency is Drude's, unscreened. All electrons are taken to have one mean free path λ, which isn't calculated. Correlations that make electrons heavier are left out.", "These are the figures of the magnetic order that is given, and can change much with that order."], "caution": "The crystal's structure or ground state is in some doubt; see the notes after the results.", "structure": {"cell": {"a": 4.027, "b": 12.085, "c": 5.762}, "sites": [["Co", "2a", 0, 0, 0], ["Co", "4i", 0, 0.3324, 0], ["Co", "4j", 0, 0.331, 0.5], ["Ru", "2d", 0, 0, 0.5], ["Al", "4l", 0, 0.5, 0.2453], ["Al", "8n", 0, 0.1685, 0.249]], "relaxed_in": "r²SCAN", "starting_structure": "a calculated one from the Alexandria database"}, "values": {"plasma_frequency_eV": 3.76, "rms_fermi_velocity_1e5_m_per_s": 5.6, "resistivity_times_mean_free_path_1e-16_ohm_m2": 20.9, "lowest_plasma_frequency_eV": 3.31, "highest_plasma_frequency_eV": 4.15, "resistivity_times_mean_free_path_along_best_axis_1e-16_ohm_m2": 17.3, "resistivity_times_mean_free_path_along_worst_axis_1e-16_ohm_m2": 26.0}, "ground_state": {"method": "r²SCAN", "program": "dft", "energy_above_hull_meV_per_atom": 0, "magnetic_order": "antiferromagnetic", "kind_of_order_is_decided_in_this_method": false}, "notes_on_the_results": {"notes": ["The plasma frequency is 4.15 eV along a, 3.77 along b and 3.31 along c, with a root mean square of 3.76. On their own k-mesh, these sums have 0.20 states per eV and atom at the Fermi level.", "The resistivity times λ is 17.3 × 10⁻¹⁶ Ω m² along a, 21.1 along b and 26.0 along c, with a harmonic mean of 20.9.", "The remaining notes are on the crystal's structure and ground state.", "The magnetic order is undecided, since the lowest states are too close to rank with confidence. DFT often gives a metal weak moments that the real one lacks, so this one's may not be real."]}, "run_times": {"this_property": ["r²SCAN single point with band energies, 6 runs (12 atoms, 576 k-points, spin-polarised): from 29 s (bands at 102 k-points) to 55 s (bands at 320 k-points) on 16 vCPUs (AMD EPYC), summing to 4.5 min.", "BoltzTraP2, band interpolation and Boltzmann transport, 3 runs (12 atoms, 12 bands): from 7 s (102 irreducible k-points) to 13 s (662 irreducible k-points) on 4 vCPUs (AMD EPYC), summing to 30 s.", "Together these used 73 vCPU-minutes."]}}